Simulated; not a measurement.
{"formula": "BaSbO2Cl", "space_group": "Cmcm", "property": "electronic permittivity and Born charges", "method": {"name": "HSE06 perturbation theory, with the ions held, on the structure from r²SCAN", "program": "dft", "known_error": "In our tests of HSE06 on 19 crystals without moments, the electronic permittivity was typically 2% from the measured one, and at worst 35% too low."}, "notes": ["The indices and the reflectance, at normal incidence, hold well below the gap and above the vibrations, and the polarisability is by Clausius and Mossotti's relation. A single permittivity is a mean over directions, and the single index and the reflectance follow from the mean electronic permittivity. The principal indices are listed lowest first, and the birefringence is their spread.", "Tensors have x along a and y in the plane of a and b, and a Born tensor is that of the atom at its site's listed position, with a row for each direction of the field.", "The structure's stability wasn't tested in HSE06.", "The values leave out spin–orbit coupling.", "The remaining notes are on the crystal's structure and ground state.", "The gap in r²SCAN is typically 20 to 30% too narrow, by our tests."], "caution": "Some of these results are doubtful; see the notes after them.", "values": {"electronic_permittivity": 3.66, "refractive_index": 1.91, "principal_refractive_indices": [1.863, 1.873, 2.0], "birefringence": 0.137, "reflectance_below_the_gap": 0.098, "electronic_polarisability_Å3_per_formula_unit": 11.8, "electronic_permittivity_tensor": [[3.51, 0, 0], [0, 3.47, 0], [0, 0, 4.0]], "born_charges_e": [{"site": "Ba", "mean": 2.78, "tensor": [[3.07, 0, 0], [0, 2.74, 0], [0, 0, 2.55]]}, {"site": "Sb", "mean": 3.21, "tensor": [[2.57, 0, 0], [0, 2.27, 0], [0, 0, 4.77]]}, {"site": "O", "mean": -2.27, "tensor": [[-2.11, 0, 0], [0, -1.82, 0.35], [0, 1.05, -2.87]]}, {"site": "Cl", "mean": -1.45, "tensor": [[-1.41, 0, 0], [0, -1.38, 0], [0, 0, -1.57]]}]}, "structure": {"cell": {"a": 5.88, "b": 12.924, "c": 5.544}, "sites": [["Ba", "4c", 0, 0.1278, 0.25], ["Sb", "4c", 0, 0.4311, 0.25], ["O", "8e", 0.2837, 0, 0], ["Cl", "4c", 0, 0.7518, 0.25]], "relaxed_in": "r²SCAN", "starting_structure": "a measured one from the Crystallography Open Database"}, "ground_state": {"method": "r²SCAN", "program": "dft", "energy_above_hull_meV_per_atom": 0, "magnetic_order": "none"}, "notes_on_the_results": {"notes": ["Those differ slightly, which adds to the error of any difference between the runs, and can by itself fail a check.", "The field's k-mesh was a little too coarse. So HSE06's response is corrected by two thirds of the change that r²SCAN shows from that mesh to a converged one, since HSE06's electronic permittivity changed by about that share in our tests. Uncorrected, the mean electronic permittivity is 3.63."]}, "run_times": {"this_property": ["HSE06 single point (10 atoms, 16 k-points): 11 s on 16 vCPUs (AMD EPYC).", "HSE06 DFPT permittivity and Born charges with their ground state (10 atoms, 16 k-points): 6.8 min on 16 vCPUs (AMD EPYC).", "r²SCAN DFPT permittivity and Born charges with their ground state (10 atoms, 16 k-points): 59 s on 4 vCPUs (AMD EPYC).", "r²SCAN DFPT permittivity and Born charges with their ground state (10 atoms, 48 k-points, further k-points of its own for the field's response): 14 s on 16 vCPUs (AMD EPYC).", "Together these used 2.0 vCPU-hours."]}}